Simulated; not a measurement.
{"formula": "Mg5Se4S", "space_group": "Immm", "property": "phonon spectrum", "method": {"name": "harmonic phonons by finite displacements in r²SCAN", "program": "The DFT code for the forces and phonopy 4.13 for the interpolation, with our own scripts for the force constants and sums", "known_error": "In our tests of r²SCAN on insulators without moments, the highest optical frequency at Γ, without any longitudinal shift, was typically 1.3% from the measured one (91 crystals) and the entropy at 298 K 1.2% (62), with nine in ten within about 6 and 4%, but one soft polar mode was 30% too low."}, "notes": ["The force constants are from frozen waves at 12 distinct wavevectors, on a superlattice that is at least 13 Å across.", "The LO–TO splitting is from Born charges and ε∞ found by perturbation theory with r²SCAN.", "The optical frequencies at Γ are without the shift of the longitudinal modes.", "The sums over the modes are given whether or not the crystal survives to each temperature, and leave out anharmonicity and thermal expansion.", "An instability between the calculated wavevectors could be missed, as could a weak one to a uniform strain.", "The Debye temperature is that of a Debye spectrum with the same mean frequency, and can lie far from the usual one, which rests on the sound waves.", "The dispersion's lines are in the reciprocal axes of the conventional cell, and run from Γ up to the wave that doubles the primitive cell. At ζ = 0 the longitudinal modes have their shift for that direction.", "Wavevectors q are in the reciprocal axes of the conventional cell.", "The remaining notes are on the crystal's structure and ground state.", "The gap in r²SCAN is typically 20 to 30% too narrow, by our tests."], "structure": {"cell": {"a": 3.83, "b": 5.422, "c": 19.167}, "sites": [["Mg", "2a", 0, 0, 0], ["Mg", "4i", 0, 0, 0.2016], ["Mg", "4i", 0, 0, 0.4055], ["Se", "4j", 0.5, 0, 0.0991], ["Se", "4j", 0.5, 0, 0.302], ["S", "2d", 0.5, 0, 0.5]], "relaxed_in": "r²SCAN", "starting_structure": "a calculated one from the Alexandria database"}, "values": {"has_imaginary_modes": false, "highest_frequency_cm-1": 348, "optical_frequencies_at_gamma_cm-1": [95, 97, 101, 102, 106, 126, 127, 132, 133, 138, 154, 169, 169, 183, 192, 198, 205, 205, 206, 214, 216, 222, 227, 230, 242, 294, 319], "highest_longitudinal_frequency_at_gamma_cm-1": 348, "frequencies_at_zone_boundary_cm-1": {"q = (0, 0, 1)": [54, 57, 59, 62, 90, 91, 92, 102, 115, 123, 125, 130, 133, 168, 170, 183, 187, 190, 198, 204, 208, 216, 217, 222, 224, 232, 260, 263, 314, 348], "q = (0, 1/2, 1/2)": [81, 85, 88, 95, 97, 106, 109, 113, 124, 130, 146, 156, 156, 169, 173, 179, 188, 190, 193, 194, 202, 204, 206, 217, 235, 264, 285, 317, 323, 341], "q = (1/2, 0, 1/2)": [92, 93, 99, 104, 106, 113, 114, 116, 120, 124, 141, 144, 157, 176, 179, 180, 191, 201, 206, 214, 214, 216, 218, 219, 224, 229, 237, 248, 265, 290], "q = (1/2, 1/2, 0)": [108, 110, 114, 122, 122, 122, 128, 129, 137, 147, 155, 158, 162, 169, 182, 182, 194, 197, 199, 204, 211, 217, 227, 230, 231, 234, 256, 289, 292, 341]}, "dispersion_cm-1": {"(ζ, 0, 0)": {"ζ = 0": [0, 0, 0, 95, 97, 101, 102, 106, 127, 128, 132, 133, 138, 154, 169, 169, 192, 194, 198, 205, 205, 213, 214, 222, 227, 230, 242, 294, 319, 335], "ζ = 1/2": [94, 96, 96, 100, 106, 111, 112, 120, 122, 126, 141, 142, 160, 172, 180, 181, 191, 202, 205, 214, 214, 216, 218, 219, 224, 236, 240, 244, 258, 294], "ζ = 1": [54, 57, 59, 62, 90, 91, 92, 102, 115, 123, 125, 130, 133, 168, 170, 183, 187, 190, 198, 204, 208, 216, 217, 222, 224, 232, 260, 263, 314, 348]}, "(0, ζ, 0)": {"ζ = 0": [0, 0, 0, 95, 97, 101, 102, 106, 126, 132, 133, 138, 140, 154, 169, 169, 183, 192, 201, 205, 206, 214, 216, 222, 226, 230, 242, 294, 319, 333], "ζ = 1/2": [79, 81, 88, 95, 104, 106, 107, 115, 123, 130, 148, 151, 156, 170, 173, 181, 189, 189, 191, 195, 202, 205, 206, 217, 236, 259, 298, 302, 333, 338], "ζ = 1": [54, 57, 59, 62, 90, 91, 92, 102, 115, 123, 125, 130, 133, 168, 170, 183, 187, 190, 198, 204, 208, 216, 217, 222, 224, 232, 260, 263, 314, 348]}, "(0, 0, ζ)": {"ζ = 0": [0, 0, 0, 95, 97, 101, 102, 106, 126, 127, 132, 133, 138, 154, 169, 180, 183, 192, 198, 205, 206, 214, 216, 222, 227, 230, 242, 294, 305, 348], "ζ = 1/2": [29, 31, 50, 80, 84, 94, 108, 111, 117, 127, 130, 130, 131, 163, 169, 183, 188, 189, 198, 204, 207, 215, 216, 222, 224, 231, 247, 281, 311, 348], "ζ = 1": [54, 57, 59, 62, 90, 91, 92, 102, 115, 123, 125, 130, 133, 168, 170, 183, 187, 190, 198, 204, 208, 216, 217, 222, 224, 232, 260, 263, 314, 348]}}, "density_of_states": {"bin_width_cm-1": 20, "percent_of_modes": [0, 0, 1, 2, 6, 13, 12, 9, 6, 12, 15, 9, 4, 3, 2, 3, 2, 0]}, "mean_frequency_cm-1": 177, "mean_frequency_by_element_cm-1": {"Mg": 205, "Se": 136, "S": 207}, "debye_temperature_of_the_mean_frequency_K": 340, "widest_gap_cm-1": 0, "zero_point_energy_meV_per_atom": 33.0, "vibrational_free_energy_meV_per_atom": {"50 K": 33, "100 K": 30, "200 K": 13, "298 K": -15, "600 K": -142, "1000 K": -370}, "vibrational_entropy_J_per_K_mol_atoms": {"50 K": 2.2, "100 K": 9.4, "200 K": 22.4, "298 K": 31.4, "600 K": 48.2, "1000 K": 60.8}, "isochoric_heat_capacity_J_per_K_mol_atoms": {"50 K": 5.8, "100 K": 15.0, "200 K": 21.6, "298 K": 23.3, "600 K": 24.5, "1000 K": 24.8}, "isochoric_specific_heat_at_298_K_J_per_g_K": 0.497, "mean_on_site_force_constant_N_per_m": {"Mg": 65, "Se": 96, "S": 86}, "rms_displacement_along_one_axis_at_298_K_Å": {"Mg": 0.104, "Se": 0.085, "S": 0.088}, "rms_displacement_along_one_axis_at_0_K_Å": {"Mg": 0.062, "Se": 0.042, "S": 0.053}, "rms_displacement_by_axis_at_298_K_Å": {"Mg": {"a": 0.104, "b": 0.106, "c": 0.103}, "Se": {"a": 0.086, "b": 0.084, "c": 0.085}, "S": {"a": 0.087, "b": 0.093, "c": 0.086}}}, "ground_state": {"method": "r²SCAN", "program": "dft", "energy_above_hull_meV_per_atom": 17, "magnetic_order": "none"}, "notes_on_the_results": {"notes": ["The zone's boundary is listed only where a wave doubles the cell. The softest mode there has 82% of its kinetic energy on Se and 18% on Mg, and moves the atoms mostly along a. Se moves furthest.", "The spectrum has no gap wider than 6 cm⁻¹."]}, "run_times": {"this_property": ["r²SCAN single point, 13 runs (10 atoms, 128 k-points): 17 to 40 s each on 4 vCPUs (AMD EPYC), summing to 7.5 min.", "r²SCAN single point, 87 runs: from 12 s (20 atoms, 64 k-points) to 41 s (40 atoms, 32 k-points) on 16 vCPUs (AMD EPYC), summing to 37 min.", "r²SCAN DFPT permittivity and Born charges with their ground state (10 atoms, 80 k-points, further k-points of its own for the field's response): 18 s on 16 vCPUs (AMD EPYC).", "phonopy, phonon spectrum and thermal properties from given force constants (10 atoms): 3 s on 4 vCPUs (AMD EPYC).", "phonopy, phonon density of states from given force constants (10 atoms): 2 s on 4 vCPUs (AMD EPYC).", "phonopy, phonon dispersion from given force constants (10 atoms): 1 s on 4 vCPUs (AMD EPYC).", "Together these used 10 vCPU-hours."]}}